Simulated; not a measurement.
{"material": "Ta(110) on C(111) (diamond structure)", "family": "metal films on ceramics with which they would react", "design": {"metal": "Ta(110)", "substrate": "diamond(111)"}, "interface": "Ta(110) on C(111) (diamond structure)", "metal_structure": "bcc", "model": "A clean film on a clean face, at 0 K. It is strained to a common cell with at least six of its atoms to a layer, and never to a smaller one or a multiple of that, even where the two lattices match, so it usually meets the face at many different sites. The work of adhesion is the work to part them, or twice the metal's surface energy if that is less. The contact angle follows from it by the Young–Dupré equation.", "method": "r²SCAN+rVV10 with PAW at 450 eV, in the DFT code. The learned potential PET-MAD searched for the face's reconstruction and the film's placing, and DFT relaxed the lowest that it found, with the ceramic's lower half held and the film's outer layers rigid. There is no dipole correction. The ceramic's surface energy is for a slab 32 Å thick, with four times the layers of the one under the film and all its atoms free, by r²SCAN+rVV10, with its own PAW datasets and a smooth cutoff centred on 450 eV, with a dipole correction and 0.05 eV of smearing. A slab half as thick gives the same within 1%. Each material's crystal, the ceramic's surface energy, the metal's and an insulator's band edges were calculated once beforehand, and aren't among this design's timed runs. The crystals and edges are from the DFT code, and a surface energy whose method isn't given above is from the DFT code.", "check_against_measurements": {"summary": "This method failed its check. On 45 pairs that would react, changes in the work of adhesion were 1.3 J/m² from those of liquid drops, mostly read at second hand, where 0.45 was allowed and predicting none gives 0.94. Under half of the large changes had the right sign. The drops' works were divided by 0.78, for temperature. A real drop lies on the products of its reaction, while this film lies on the unreacted crystal. The angle was not scored, and the height and any barrier are unchecked.", "properties": {}}, "caution": "Some of these results are doubtful; see the notes after them.", "work_of_adhesion_J_per_m2": 3.02, "work_to_part_J_per_m2": 3.02, "work_to_part_before_sides_relax_J_per_m2": 4.3, "work_to_part_by_PET_MAD_J_per_m2": 2.62, "given_back_as_sides_relax_J_per_m2": {"film": 0.05, "ceramic": 1.23}, "contact_angle_degrees": 87, "metal_surface_energy_J_per_m2": 2.86, "ceramic_surface_energy_mean_of_both_faces_J_per_m2": 4.15, "first_layer_above_highest_ceramic_atom_angstrom": 1.98, "first_layer_to_nearest_ceramic_atom": {"Ta–C": {"least_angstrom": 2.18, "mean_angstrom": 2.43, "film_atoms": 6, "film_atoms_near_the_least": 3, "near_means_within_angstrom": 0.35}}, "in_the_top_angstrom_of_a_cell_of_the_bare_face": "4 C", "area_angstrom2": 43.9, "film_principal_strains": [0.018, -0.0649], "angle_as_laid_between_film_shortest_in_plane_bond_and_face_shortest_repeat_degrees": 52.4, "k_mesh": [6, 3, 1], "electron_barrier_with_HSE06_edges_eV": 4.11, "ceramic_HSE06_gap_on_its_mesh_eV": 5.34, "barrier_range_over_the_middle_atoms_eV": 0.33, "barrier_definition": "The bulk's HSE06 conduction edge, lined up on the electrostatic potential at the slab's middle atoms, less the slab's r²SCAN+rVV10 Fermi level. The range is the span of those atoms' line-ups. That span is between single sites of a thin, relaxed slab, and isn't the mean's error. In 173 test designs the innermost atoms alone moved the mean by at most about 0.25 eV.", "bulk_HSE06_and_r2SCAN_edges_seconds_on_16_CPUs": 7, "structure_relaxed_by_PET_MAD": {"cell_angstrom": [[3.774, -2.179, 0.0], [5.032, 8.715, 0.0], [0.0, 0.0, 27.433]], "elements": ["C", "C", "C", "C", "C", "C", "C", "C", "C", "C", "C", "C", "C", "C", "C", "C", "C", "C", "C", "C", "C", "C", "C", "C", "C", "C", "C", "C", "C", "C", "C", "C", "C", "C", "C", "C", "C", "C", "C", "C", "C", "C", "C", "C", "C", "C", "C", "C", "C", "C", "C", "C", "C", "C", "C", "C", "C", "C", "C", "C", "C", "C", "C", "C", "Ta", "Ta", "Ta", "Ta", "Ta", "Ta", "Ta", "Ta", "Ta", "Ta", "Ta", "Ta", "Ta", "Ta", "Ta", "Ta", "Ta", "Ta", "Ta", "Ta", "Ta", "Ta", "Ta", "Ta"], "positions_angstrom": [[3.088, 1.123, 5.502], [4.346, 3.302, 5.502], [5.604, 5.48, 5.502], [1.83, -1.056, 5.502], [1.926, 3.247, 6.195], [3.184, 5.425, 6.195], [4.442, 7.604, 6.195], [0.668, 1.068, 6.195], [1.863, 0.378, 5.5], [3.121, 2.557, 5.5], [4.379, 4.736, 5.5], [5.637, 6.915, 5.5], [4.274, 0.439, 6.2], [5.532, 2.618, 6.2], [6.79, 4.796, 6.2], [3.016, -1.74, 6.2], [1.195, 0.762, 7.734], [2.453, 2.941, 7.734], [3.711, 5.12, 7.734], [4.969, 7.299, 7.734], [3.811, 0.705, 7.754], [5.069, 2.884, 7.754], [6.327, 5.063, 7.754], [2.553, -1.474, 7.754], [0.0, 0.0, 8.259], [1.258, 2.179, 8.259], [2.516, 4.358, 8.259], [3.774, 6.537, 8.259], [2.516, -0.0, 8.259], [3.774, 2.179, 8.259], [5.032, 4.358, 8.259], [6.29, 6.537, 8.259], [-0.002, 0.001, 9.915], [1.256, 2.18, 9.915], [2.511, 4.361, 9.911], [3.768, 6.54, 9.911], [2.512, 0.003, 9.739], [3.766, 2.184, 9.74], [5.021, 4.365, 9.742], [6.282, 6.541, 9.74], [2.568, 1.423, 10.309], [3.82, 3.605, 10.326], [5.078, 5.784, 10.326], [1.31, -0.756, 10.309], [4.983, 1.483, 10.344], [6.237, 3.662, 10.335], [7.498, 5.838, 10.344], [3.73, -0.7, 10.357], [1.948, 1.782, 12.705], [3.22, 3.954, 12.811], [4.475, 6.128, 12.812], [0.688, -0.401, 12.705], [4.51, 1.754, 11.83], [5.785, 3.923, 11.82], [7.026, 6.112, 11.829], [3.23, -0.412, 11.849], [0.589, 1.112, 12.838], [1.838, 3.289, 12.754], [3.116, 5.463, 12.708], [4.358, 7.658, 12.755], [3.046, 1.146, 11.811], [4.328, 3.312, 11.836], [5.585, 5.491, 11.836], [1.788, -1.031, 11.81], [1.818, 2.331, 14.793], [4.564, 2.691, 14.771], [3.55, 5.21, 14.83], [6.241, 5.59, 14.767], [5.178, 8.148, 14.792], [2.903, -0.228, 14.813], [0.998, 0.87, 17.216], [3.728, 1.236, 17.142], [2.683, 3.767, 17.22], [5.416, 4.132, 17.141], [4.365, 6.68, 17.22], [7.08, 7.04, 17.141], [1.843, 2.319, 19.602], [4.569, 2.682, 19.602], [3.52, 5.224, 19.602], [6.246, 5.587, 19.602], [5.198, 8.129, 19.602], [2.892, -0.223, 19.602], [1.004, 0.866, 21.933], [3.73, 1.229, 21.933], [2.682, 3.771, 21.933], [5.407, 4.134, 21.933], [4.359, 6.676, 21.933], [7.085, 7.04, 21.933]]}, "structure_relaxed_by_DFT": {"cell_angstrom": [[3.774, -2.179, 0.0], [5.032, 8.715, 0.0], [0.0, 0.0, 27.433]], "elements": ["C", "C", "C", "C", "C", "C", "C", "C", "C", "C", "C", "C", "C", "C", "C", "C", "C", "C", "C", "C", "C", "C", "C", "C", "C", "C", "C", "C", "C", "C", "C", "C", "C", "C", "C", "C", "C", "C", "C", "C", "C", "C", "C", "C", "C", "C", "C", "C", "C", "C", "C", "C", "C", "C", "C", "C", "C", "C", "C", "C", "C", "C", "C", "C", "Ta", "Ta", "Ta", "Ta", "Ta", "Ta", "Ta", "Ta", "Ta", "Ta", "Ta", "Ta", "Ta", "Ta", "Ta", "Ta", "Ta", "Ta", "Ta", "Ta", "Ta", "Ta", "Ta", "Ta"], "positions_angstrom": [[3.088, 1.123, 5.502], [4.346, 3.302, 5.502], [5.604, 5.48, 5.502], [1.83, -1.056, 5.502], [1.926, 3.247, 6.195], [3.184, 5.425, 6.195], [4.442, 7.604, 6.195], [0.668, 1.068, 6.195], [1.863, 0.378, 5.5], [3.121, 2.557, 5.5], [4.379, 4.736, 5.5], [5.637, 6.915, 5.5], [4.274, 0.439, 6.2], [5.532, 2.618, 6.2], [6.79, 4.796, 6.2], [3.016, -1.74, 6.2], [1.195, 0.762, 7.734], [2.453, 2.941, 7.734], [3.711, 5.12, 7.734], [4.969, 7.299, 7.734], [3.811, 0.705, 7.754], [5.069, 2.884, 7.754], [6.327, 5.063, 7.754], [2.553, -1.474, 7.754], [0.0, 0.0, 8.259], [1.258, 2.179, 8.259], [2.516, 4.358, 8.259], [3.774, 6.537, 8.259], [2.516, 0.0, 8.259], [3.774, 2.179, 8.259], [5.032, 4.358, 8.259], [6.29, 6.537, 8.259], [0.002, -0.001, 9.909], [1.26, 2.178, 9.909], [2.513, 4.36, 9.906], [3.771, 6.538, 9.906], [2.512, 0.002, 9.737], [3.767, 2.184, 9.736], [5.021, 4.364, 9.739], [6.282, 6.541, 9.736], [2.57, 1.42, 10.312], [3.82, 3.603, 10.32], [5.079, 5.785, 10.32], [1.313, -0.756, 10.312], [4.985, 1.482, 10.342], [6.239, 3.661, 10.338], [7.5, 5.837, 10.342], [3.733, -0.703, 10.351], [1.967, 1.776, 12.729], [3.225, 3.957, 12.8], [4.476, 6.124, 12.8], [0.704, -0.412, 12.73], [4.52, 1.747, 11.828], [5.783, 3.925, 11.823], [7.037, 6.107, 11.828], [3.252, -0.425, 11.845], [0.596, 1.109, 12.823], [1.846, 3.286, 12.766], [3.114, 5.466, 12.724], [4.368, 7.654, 12.766], [3.06, 1.139, 11.816], [4.327, 3.314, 11.833], [5.584, 5.491, 11.833], [1.802, -1.04, 11.816], [1.782, 2.339, 14.84], [4.561, 2.696, 14.76], [3.545, 5.215, 14.85], [6.235, 5.594, 14.759], [5.154, 8.179, 14.84], [2.833, -0.184, 14.762], [0.956, 0.899, 17.218], [3.698, 1.256, 17.189], [2.678, 3.774, 17.212], [5.418, 4.133, 17.193], [4.36, 6.686, 17.212], [7.05, 7.061, 17.189], [1.83, 2.332, 19.582], [4.555, 2.695, 19.582], [3.507, 5.237, 19.582], [6.232, 5.6, 19.582], [5.184, 8.142, 19.582], [2.878, -0.21, 19.582], [0.991, 0.879, 21.912], [3.716, 1.242, 21.912], [2.668, 3.784, 21.912], [5.394, 4.147, 21.912], [4.346, 6.689, 21.912], [7.071, 7.053, 21.912]]}, "notes_on_the_results": {"warnings": ["The ceramic's top, from which the height is taken, is at its highest C, and 0.26 Å above the bare face's. Of the atoms in its outer 1 Å, 8 of 16 C have risen by 0.17 to 0.26 Å. The rest have kept their heights within 0.1 Å.", "The film lies on a thinner slab than the surface energy is for, and wasn't tried on a thicker one.", "By PET-MAD's energies of known phases, these two would react, by 0.69 eV an atom. This is their contact before any new phase has grown."]}, "run_times": ["search of a film's placings with PET-MAD (88 atoms): 54 s on 16 vCPUs (AMD EPYC).", "r²SCAN+rVV10 relaxation of a slab, 5 runs (24 to 88 atoms): 30 to 148 s each on 16 vCPUs (AMD EPYC, Intel Xeon).", "r²SCAN+rVV10 levels of a slab (88 atoms): 30 s on 16 vCPUs (AMD EPYC)."]}